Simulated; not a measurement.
{"formula": "Mn2CoPd", "space_group": "P4/mmm", "property": "magnetocrystalline anisotropy and orbital moments", "method": {"name": "r²SCAN with spin–orbit coupling, in the projected form, by second variation, summed by tetrahedra", "program": "dft", "known_error": "On 20 ferromagnetic metals in our tests, given their measured structures and orders, it had the measured easy direction for 16 and the anisotropy constant within a factor of two for 10, but another order can reverse its sign. r²SCAN has no unique form for spins that can tilt. On 60 random magnets with small cells, in the DFT code but with smearing, older PAW data and coarser k-meshes, the spin–orbit part in its multicollinear form, which we trust less, differed from the projected form's by a median of 21%, and had the other sign for 6. In the projected form, second variation came within 10% of self-consistent runs for 56 of the 58 of those that had both."}, "notes": ["These values belong to the calculated collinear order, which may well not be the real one, and another order would have others.", "The anisotropy field is 2K/M, the magnetic hardness is √(K/μ₀M²), and the bound on the energy product is for a coercivity as large as that field.", "The anisotropy is for 0 K, and includes the dipolar energy. We haven't tested the orbital moments against measurements.", "The remaining notes are on the crystal's structure and ground state.", "r²SCAN puts the magnetic metals Cr, Fe and Co too low in energy beside many of their compounds, so one that has been made can seem unstable, most of all where that element is among its competing phases.", "r²SCAN can give a metal moments that are too large, or that the real one lacks, and can choose the wrong order.", "r²SCAN's large moments on Mn made several metals' volumes over 5% too large in our tests."], "values": {"anisotropy_constant_MJ_per_m3": 0.2, "anisotropy_energy_meV_per_magnetic_atom": 0.023, "easy_axis": "c", "direction_is_clear_of_the_k_point_error": true, "anisotropy_field_T": 0.26, "magnetic_hardness_parameter": 0.25, "bound_on_the_energy_product_kJ_per_m3": 358, "spin_magnetisation_T": 2.01, "orbital_moments_μB": {"spins along c": {"Mn": 0.012, "Co": 0.042, "Pd": 0.022}, "spins along a": {"Mn": 0.01, "Co": 0.045, "Pd": 0.028}}}, "structure": {"cell": {"a": 2.957, "c": 6.12}, "sites": [["Mn", "2g", 0, 0, 0.2261], ["Co", "1c", 0.5, 0.5, 0], ["Pd", "1d", 0.5, 0.5, 0.5]], "relaxed_in": "r²SCAN", "starting_structure": "a calculated one from the Alexandria database"}, "ground_state": {"method": "r²SCAN", "program": "dft", "energy_above_hull_meV_per_atom": 61, "magnetic_order": "ferromagnetic"}, "notes_on_the_results": {"notes": ["Spin–orbit coupling is added to the collinear state by second variation. In r²SCAN the spin moments within atomic spheres are Mn 3.67, Co 1.57, Pd 0.36 μB. The magnetic atoms are taken to be those of Mn and Co.", "The easy axis is c. Spins at right angles to it, along a, cost 0.0228 meV per magnetic atom more, so K = 0.205 MJ/m³, to within about 0.028 from the k-points and how they are summed.", "In meV per magnetic atom, the energy along a less that along c is made of +0.0359 from spin–orbit coupling in second variation with smearing, +0.0000 from removing the smearing and −0.0131 from the dipolar fields between the atoms (without a sample's shape). Half the change in each element's spin–orbit energy is Mn +0.0046, Co −0.0014, Pd +0.0311. That splits what two elements cause together equally between them, and would add up to the first part if second order were exact.", "Orbital moments are means over a site's atoms, projected on orthogonalised (Löwdin) atomic orbitals, in second variation, and positive where parallel to the atom's spin.", "The dipolar part is summed over the spin density of the run without spin–orbit coupling. It leaves out each atom's field on itself, taking an atom to be all the points that lie nearest to it. With touching spheres as the atoms, it would be −0.0124 meV per magnetic atom, in place of −0.0131.", "In its projected form, r²SCAN sees the spin density only along the direction that is being tested, so a tilt of the spins away from that direction has no exchange field.", "The finest k-mesh has 8,112 points. The directions' energies are summed on it by tetrahedra, which have no smearing but converge more slowly with the k-mesh. The density, the spin and orbital moments and the elements' shares have a Gaussian smearing of 0.1 eV. The PAW data and the cutoff, of 561 eV, are the defaults of the DFT code."]}, "run_times": {"this_property": ["r²SCAN single point (4 atoms, 1,014 k-points, spin-polarised): 18 s on 4 vCPUs (Intel Xeon).", "NumPy and SciPy, dipolar sum over the spin density: 2 s on 4 vCPUs (Intel Xeon).", "r²SCAN single point with force-theorem magnetic anisotropy, continued from the converged state (4 atoms, 1,014 k-points, 8,112-point k-mesh for the non-self-consistent bands, spin-polarised): 2.1 min on 4 vCPUs (Intel Xeon).", "Together these used 9.6 vCPU-minutes."]}}